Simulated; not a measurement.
{"formula": "CaPdIn2", "space_group": "Cmcm", "property": "dilute substitutional solute", "of": {"solute": "Cu"}, "method": {"name": "r²SCAN supercell, relaxed in a fixed cell and corrected for its strain", "program": "dft", "known_error": "In pure non-magnetic metals, plain r²SCAN missed 22 measured heats of solution by 0.13 eV on average and up to 0.5, 32 changes of volume by 0.6 Å³ and up to 3.8, with transition metals' the worst, and 18 bindings with a vacancy by 0.07 eV and up to 0.2, and all three heats at saturation were 0.3 to 0.7 eV too high; no compound was checked."}, "notes": ["One atom of Cu took the place of one of Pd or In or Ca in a supercell of 48 atoms that repeats every 10.4 Å, and the atoms were relaxed in the fixed cell. Each of three unlike sites was calculated."], "caution": "Some of these results are doubtful; see the notes after them.", "values": {"replaces": "Pd", "heat_of_solution_from_its_element_eV": 0.15, "chemical_potential_of_the_replaced_atom_for_that_heat_from_its_element_eV": -1.08, "heat_of_solution_at_saturation_eV": 0.15, "change_of_volume_Å3_per_solute_atom": -2.4}, "structure": {"cell": {"a": 4.471, "b": 10.432, "c": 7.799}, "sites": [["Ca", "4c", 0, 0.0659, 0.25], ["Pd", "4c", 0, 0.7836, 0.25], ["In", "8f", 0, 0.3548, 0.0532]], "relaxed_in": "r²SCAN", "starting_structure": "a calculated one from the Materials Project"}, "ground_state": {"method": "r²SCAN", "program": "dft", "energy_above_hull_meV_per_atom": 0, "magnetic_order": "none"}, "notes_on_the_results": {"notes": ["Its heat of solution on Pd is 0.15 eV, counted from fcc Cu (space group Fm-3m). That is for the growth of the host that favours the solute most, with a chemical potential, counted from the element at 0 K, of −1.08 eV for Pd, in equilibrium with solid CaIn₂ from the Materials Project. The heat would be 0.59 eV on In and 1.35 eV on Ca, in the growth that favours each. So those differences needn't be site preferences. The Cu prefers the site of Pd to that of In by 0.44 eV where the host is grown poorest in Pd, the site of Pd to that of In by 0.02 eV where it is poorest in In, and the site of Pd to that of In by 0.78 eV where it is poorest in Ca. None of the compounds of Cu that were calculated would form first in that growth, so the heat at saturation is the same. The higher the heat at saturation, the less dissolves.", "With the Cu on Pd, relaxing moves the nearest atoms: 6 In by 0.03 Å inwards; 3 Ca by 0.02 Å outwards. The Cu ends 0.03 Å off the site, and as nearest neighbours has 6 In at 2.72 to 2.79 Å and 3 Ca at 3.00 to 3.19 Å. By the cell's stress and the host's bulk modulus, each atom of Cu would shrink the crystal by 2.4 Å³, or 10% of a mean atom's volume. The Cu has next to no moment.", "On In the Cu would change the volume by −7.0 Å³, and has 3 Pd at 2.72 Å, 4 In at 2.87 to 3.40 Å and 3 Ca at 3.07 to 3.39 Å. On Ca it would change the volume by −7.6 Å³, ends 1.15 Å off the site, and has 1 Pd at 2.73 Å, 5 In at 2.79 to 3.27 Å and 1 Ca at 3.02 Å.", "No site between the atoms was calculated. Each cell was relaxed again after the Cu had been pushed 0.3 Å off its place, so that no symmetry could hold it. That lowered the cell's energy by 0.12 eV for the lone Cu on Ca, and the results above are for that form. A lower form may still have been missed. Zero-point motion and the entropy of vibrations are left out."]}, "run_times": {"this_property": ["Choice of a supercell: 2 s on 16 vCPUs (AMD EPYC).", "r²SCAN single point, 11 runs: from 33 s (8 atoms, 864 k-points) to 4.2 min (48 atoms, 144 k-points) on 16 vCPUs (AMD EPYC), summing to 16 min.", "r²SCAN relaxation in a fixed cell, 10 runs (48 atoms, 16 k-points): from 26 s (4 steps) to 2.2 min (12 steps) on 16 vCPUs (AMD EPYC), summing to 9.0 min.", "Together these used 6.7 vCPU-hours.", "Its runs, timed or not, include those on the perfect crystal, but not any shared ones behind its elements' energies and its competing phases."]}}